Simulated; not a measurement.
{"formula": "AgPbInF6", "space_group": "P4_2nm", "property": "electric field gradients and quadrupole couplings", "method": {"name": "r²SCAN", "program": "dft", "known_error": "In our tests on 74 crystals, 83 quadrupole couplings of various elements lay typically 10% from the measured ones, and within 25% four times in five, though small ones can be far off."}, "notes": ["The gradients are for atoms at rest. Vzz is the tensor's principal value of largest size. A coupling is the size of eQVzz/h, for the isotope's tabulated quadrupole moment Q (Stone, IAEA, INDC(NDS)-0833, 2021). A site's number counts its element's sites in the structure's order.", "Spin–orbit coupling is left out, which can move the gradients at and beside Pb and In. In our tests it moved some heavy elements' by next to nothing, and Bi's in Bi₂Se₃ by over half.", "We haven't compared a gradient at Pb with measurement, so the known error doesn't cover it.", "The remaining notes are on the crystal's structure and ground state.", "r²SCAN puts Cu's and Ag's filled d levels too high, so such a compound's gap is typically 1 to 2 eV too narrow, and can close.", "With spin–orbit coupling a gap in r²SCAN is usually too narrow, so it needn't be nearer the real one than the gap without."], "caution": "Some of these results are doubtful; see the notes after them.", "values": {"sites": {"Ag": {"Vzz_1e21_V_per_m2": 3.7, "asymmetry": 0.83}, "Pb": {"Vzz_1e21_V_per_m2": 8.97, "asymmetry": 0.08}, "In": {"Vzz_1e21_V_per_m2": -3.51, "asymmetry": 0.91, "Vzz_axis": "along c", "isotope": "115In", "quadrupole_coupling_size_MHz": 65.5, "highest_NQR_line_MHz": 10.2}, "F1": {"Vzz_1e21_V_per_m2": 7.8, "asymmetry": 0.67}, "F2": {"Vzz_1e21_V_per_m2": 7.05, "asymmetry": 0.71}, "F3": {"Vzz_1e21_V_per_m2": 8.13, "asymmetry": 0.64}}}, "structure": {"cell": {"a": 5.33, "c": 10.932}, "sites": [["Ag", "2a", 0, 0, 0], ["Pb", "2a", 0, 0, 0.3293], ["In", "2a", 0, 0, 0.6649], ["F", "4c", 0.1841, 0.1841, 0.5225], ["F", "4c", 0.1823, 0.1823, 0.8085], ["F", "4c", 0.2227, 0.2227, 0.1697]], "relaxed_in": "r²SCAN", "starting_structure": "a calculated one from the Alexandria database"}, "ground_state": {"method": "r²SCAN", "program": "dft", "energy_above_hull_meV_per_atom": 48, "magnetic_order": "none"}, "notes_on_the_results": {"notes": ["By Löwdin's projections, In's p orbital along the axis of Vzz holds 0.34 electrons, and the two across it 0.32 each on average. These counts move charge from anions to cations, so they compare only between sites with like neighbours, and to about 0.03 electron. In our tests an imbalance of under 0.2 electron followed the gradient poorly.", "Where the asymmetry is near 1, Vzz's sign and axis say little."]}, "run_times": {"this_property": ["r²SCAN single point with electric field gradients (18 atoms, 128 k-points): 15 s on 4 vCPUs (AMD EPYC).", "r²SCAN single point (18 atoms, 128 k-points): 19 s on 4 vCPUs (AMD EPYC).", "Together these used 2.3 vCPU-minutes."]}}